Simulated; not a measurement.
{"formula": "CdZn3O4", "space_group": "P3m1", "property": "spontaneous polarisation and its reversal", "method": {"name": "r²SCAN, by the Berry phase along a path from a relaxed non-polar structure, at 0 K", "program": "The DFT code, with our own scripts for that structure, the path, the branch and the barrier", "known_error": "In our tests on 22 ferroelectric phases, the polarisation at 0 K was typically 28% from the one measured at finite temperature and usually too high, by half or more in all five with barriers under 5 meV per atom. At worst it was 6.6 times the measured one in SrBi₂Ta₂O₉ and 3.5 times in Sn₂P₂S₆, or 1.9 and 2.3 times other published values, which we took up only after seeing those misses. No measurement tests the barrier or the field."}, "notes": ["The polarisation is the change from the reference, a non-polar structure halfway to the reversed crystal, on the one branch that the Berry phase follows over 6 points of a path from there to the crystal, which are interpolated and not relaxed. It is the charge that this route carries, and one that moves other atoms, or turns whole molecules, can give another size or the opposite sign.", "The reference was relaxed with its symmetry held, and is given with its own axes, origin and order of sites.", "The shifts of the crystal's sites run from the reference to the crystal, and are measured from the mean of the O atoms.", "The reference is the top of the path. Another route could be easier.", "The ideal field comes from the path's steepest slope of the energy against the polarisation, with the whole crystal turning over at once. Real crystals switch at far lower fields, by moving the walls between domains, if they don't break down first.", "Of two far references that were found, DFT was given only the one that a learned potential, PET-OMat, chose after relaxing each itself. No value here is the potential's.", "The remaining notes are on the crystal's structure and ground state.", "The gap of an oxide of Zn, Cd, In or tetravalent Sn in r²SCAN is often half the real one."], "caution": "Some of these results are doubtful; see the notes after them.", "structure": {"cell": {"a": 3.299, "c": 10.877}, "sites": [["Cd", "1a", 0, 0, 0], ["Zn", "1a", 0, 0, 0.4951], ["Zn", "1b", "1/3", "2/3", 0.2587], ["Zn", "1b", "1/3", "2/3", 0.7311], ["O", "1a", 0, 0, 0.2029], ["O", "1a", 0, 0, 0.6755], ["O", "1b", "1/3", "2/3", 0.4393], ["O", "1b", "1/3", "2/3", 0.9098]], "relaxed_in": "r²SCAN", "starting_structure": "a calculated one from the Materials Project"}, "values": {"spontaneous_polarisation_μC_per_cm2": 85.6, "switching_barrier_upper_bound_meV_per_atom": 82.9, "polar_well_depth_upper_bound_meV_per_atom": 82.9, "ideal_switching_field_upper_bound_MV_per_cm": 34.5, "its_components_along_the_axes_μC_per_cm2": {"c": 85.6}, "quanta_between_branches_μC_per_cm2": {"c": 170}, "shifts_along_the_polarisation_Å": {"Cd": 0.74, "Zn1": 0.69, "Zn2": 0.69, "Zn3": 0.68, "O1": 0.05, "O2": 0.11, "O3": 0.08, "O4": -0.24}, "reference_band_gap_eV": 0.7, "reference_energy_above_the_crystal_meV_per_atom": 82.9, "reference_structure": {"space_group": "P-6m2", "cell": {"a": 3.585, "c": 8.949}, "sites": [["Cd", "1a", 0, 0, 0], ["Zn", "1b", 0, 0, 0.5], ["Zn", "2h", "1/3", "2/3", 0.2633], ["O", "1c", "1/3", "2/3", 0], ["O", "1d", "1/3", "2/3", 0.5], ["O", "2g", 0, 0, 0.2664]]}}, "ground_state": {"method": "r²SCAN", "program": "dft", "energy_above_hull_meV_per_atom": 56, "magnetic_order": "none"}, "notes_on_the_results": {"notes": ["The path has a gap at every point that was calculated.", "The search went on to far references, which take a large shear, or a shift of over 1.2 Å for some atom or 0.56 Å as a root mean square, but any that DFT was given couldn't be relaxed, or changed too far as it relaxed.", "The remaining notes are on the crystal's structure and ground state.", "Another structure of this formula, one from Alexandria in space group Pmn2_1, lies 31 meV per atom below the crystal."]}, "run_times": {"this_property": ["r²SCAN relaxation, 2 runs (8 atoms): 8 s (256 k-points, 2 steps) and 14 s (243 k-points, 9 steps) on 4 vCPUs (AMD EPYC).", "r²SCAN relaxation, 3 runs (8 atoms): from 8 s (280 k-points, 3 steps) to 21 s (216 k-points, 17 steps) on 16 vCPUs (AMD EPYC), summing to 38 s.", "r²SCAN single point (8 atoms, 605 k-points): 8 s on 4 vCPUs (AMD EPYC).", "r²SCAN single point with band energies, 2 runs (8 atoms, 324 k-points): 10 s (bands at 6 k-points) and 19 s (bands at 121 k-points) on 4 vCPUs (AMD EPYC).", "r²SCAN single point with Berry-phase polarisation, 6 runs (8 atoms, 720 k-points): 38 to 46 s each on 4 vCPUs (AMD EPYC), summing to 4.3 min.", "The learned potential PET-OMat, screening of polarisation-switching paths (8 atoms, 2 paths): 16 s on 4 vCPUs (AMD EPYC).", "Together these used 32 vCPU-minutes."]}}